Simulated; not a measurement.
{"formula": "CaNiCuAs2", "space_group": "I-4m2", "property": "orbital make-up of the electronic states", "method": {"name": "r²SCAN, with Löwdin's projections of the states", "program": "our DFT code", "known_error": "In our tests on 61 crystals, our DFT code and VASP agreed within 0.05 eV on a centre and 1 point on a share nine times in ten, but another choice of orbitals often changes a share by 10 to 60% of itself, and typically moves a centre by 0.1 eV, or by 0.3 for an early metal's d and 0.7 for a metal's p."}, "notes": ["Our DFT code projects the states on free atoms' orbitals, made orthogonal by Löwdin's method, and our own script averages over energy, so counts and shares are approximate.", "A shell's centre is the mean energy of the middle 80% of its filled states, over all its element's atoms, and its marks are the means around their 10% and 90% points. Its count includes its share of the bonds, so a formally empty shell has one too.", "Energies are from the Fermi level, and states are counted down to −12 eV, or −17 for As 4s and As 4p. A shell may have gaps between its marks, so its centre is a mean and needn't be a level. Weight in a distant band can pull a mark far out, and the centre too.", "Densities of states are of both spins, and are converged to about 5%, except beside narrow peaks and in dips. Those at the Fermi level are averaged over about 0.1 eV, so beside a steep edge they take in its tail.", "The rest of the states lies in shells that aren't named, such as most elements' outer s, or in no orbital, as between the atoms. Most metals' empty p shells aren't projected on, so their neighbours' counts and shares take in part of that weight.", "The empty d shell of Ca is projected on for the shares, and not for the counts.", "The d shell of Ca is wide enough to take in part of the neighbours' states, so its weight at the Fermi level can be too high."], "structure": {"cell": {"a": 4.07, "c": 10.189}, "sites": [["Ca", "2a", 0, 0, 0], ["Ni", "2c", 0, 0.5, 0.25], ["Cu", "2d", 0, 0.5, 0.75], ["As", "4e", 0, 0, 0.3736]], "relaxed_in": "r²SCAN", "starting_structure": "a calculated one from the Alexandria database"}, "values": {"filled_shells": {"Ni 3d": {"electrons_per_atom": 9.0, "centre_eV": -1.89, "lower_mark_eV": -3.6, "upper_mark_eV": -0.8}, "Cu 3d": {"electrons_per_atom": 9.7, "centre_eV": -3.69, "lower_mark_eV": -5.0, "upper_mark_eV": -2.3}, "As 4s": {"electrons_per_atom": 1.7, "centre_eV": -12.06, "lower_mark_eV": -13.5, "upper_mark_eV": -6.6}, "As 4p": {"electrons_per_atom": 4.1, "centre_eV": -4.31, "lower_mark_eV": -6.6, "upper_mark_eV": -1.1}}, "states_at_the_fermi_level_per_eV_per_atom": 0.29, "mean_states_per_eV_per_atom_in_ranges_from_the_fermi_level": {"−1.5 to 0 eV": 0.72, "−0.3 to 0 eV": 0.32, "0 to 0.3 eV": 0.31, "0 to 1.5 eV": 0.32}, "shares_at_the_fermi_level_percent": {"As 4p": 37, "Ni 3d": 36, "Ca 3d": 11, "Cu 3d": 7, "As 4s": 4, "the rest": 7}, "states_at_the_fermi_level_per_eV_per_atom_of_its_element": {"Ca 3d": 0.15, "Ni 3d": 0.52, "Cu 3d": 0.099, "As 4s": 0.026, "As 4p": 0.27}}, "ground_state": {"method": "r²SCAN", "program": "our DFT code", "energy_above_hull_meV_per_atom": 52, "magnetic_order": "none"}, "notes_on_the_results": {"notes": ["Within 1.5 eV of the Fermi level the density of states, per eV and atom and averaged over about 0.1 eV, is highest (1.17) at −1.30 eV. It stays above half of that from −2.23 to −0.63 eV, which reaches beyond those 1.5 eV. Within 1.5 eV of the Fermi level it is lowest (0.27) at the upper end of that range."]}, "run_times": {"this_property": ["Our DFT code, r²SCAN single point with density of states, 2 runs (5 atoms, 9×9×9 k-mesh, 17×17×17 k-mesh for the density of states): 38 to 56 s each on 4 vCPUs (AMD EPYC).", "Of these, the runs added for the analysis of the shells (methods run: r²SCAN) used 3.7 vCPU-minutes.", "Of these, the runs added for the analysis of the Fermi level (methods run: r²SCAN) used 2.5 vCPU-minutes.", "A calculation may also rest on runs that weren't added for it."]}}